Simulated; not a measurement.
{"formula": "V2RhIr3", "space_group": "Cmmm", "property": "orbital make-up of the electronic states", "method": {"name": "r²SCAN, with Löwdin's projections of the states", "program": "our DFT code", "known_error": "In our tests on 61 crystals, our DFT code and VASP agreed within 0.05 eV on a centre and 1 point on a share nine times in ten, but another choice of orbitals often changes a share by 10 to 60% of itself, and typically moves a centre by 0.1 eV, or by 0.3 for an early metal's d and 0.7 for a metal's p."}, "notes": ["Our DFT code projects the states on free atoms' orbitals, made orthogonal by Löwdin's method, and our own script averages over energy, so counts and shares are approximate.", "A shell's centre is the mean energy of the middle 80% of its filled states, over all its element's atoms, and its marks are the means around their 10% and 90% points. Its count includes its share of the bonds, so a formally empty shell has one too.", "Energies are from the Fermi level, and states are counted down to −12 eV, or −17 for V 3d. A shell may have gaps between its marks, so its centre is a mean and needn't be a level. Weight in a distant band can pull a mark far out, and the centre too.", "Densities of states are of both spins, and are converged to about 5%, except beside narrow peaks and in dips. Those at the Fermi level are averaged over about 0.1 eV, so beside a steep edge they take in its tail.", "The rest of the states lies in shells that aren't named, such as most elements' outer s, or in no orbital, as between the atoms. Most metals' empty p shells aren't projected on, so their neighbours' counts and shares take in part of that weight.", "These states are calculated without spin–orbit coupling, which would split Ir 5d.", "The remaining notes are on the crystal's structure and ground state.", "r²SCAN can give a metal moments that are too large, or that the real one lacks, and can choose the wrong order."], "values": {"filled_shells": {"V 3d": {"electrons_per_atom": 3.8, "centre_eV": -2.46, "lower_mark_eV": -5.5, "upper_mark_eV": -0.4}, "Rh 4d": {"electrons_per_atom": 8.2, "centre_eV": -3.47, "lower_mark_eV": -6.0, "upper_mark_eV": -1.1}, "Ir 5d": {"electrons_per_atom": 7.9, "centre_eV": -3.63, "lower_mark_eV": -6.0, "upper_mark_eV": -1.1}}, "states_at_the_fermi_level_per_eV_per_atom": 0.63, "mean_states_per_eV_per_atom_in_ranges_from_the_fermi_level": {"−1.5 to 0 eV": 0.92, "−0.3 to 0 eV": 0.7, "0 to 0.3 eV": 0.66, "0 to 1.5 eV": 1.14}, "shares_at_the_fermi_level_percent": {"V 3d": 46, "Ir 5d": 34, "Rh 4d": 13, "the rest": 7}, "states_at_the_fermi_level_per_eV_per_atom_of_its_element": {"V 3d": 0.88, "Rh 4d": 0.5, "Ir 5d": 0.43}}, "structure": {"cell": {"a": 3.832, "b": 11.553, "c": 3.721}, "sites": [["V", "4i", 0, 0.3386, 0], ["Rh", "2a", 0, 0, 0], ["Ir", "2c", 0.5, 0, 0.5], ["Ir", "4j", 0, 0.1675, 0.5]], "relaxed_in": "r²SCAN", "starting_structure": "a calculated one from the Alexandria database"}, "ground_state": {"method": "r²SCAN", "program": "our DFT code", "energy_above_hull_meV_per_atom": 25, "magnetic_order": "ferromagnetic"}, "notes_on_the_results": {"notes": ["Within 1.5 eV of the Fermi level the density of states, per eV and atom and averaged over about 0.1 eV, is highest (1.67) at the upper end of that range. Within 1.5 eV of the Fermi level it is lowest (0.63) at +0.05 eV."]}, "run_times": {"this_property": ["Our DFT code, r²SCAN single point with density of states (6 atoms, 10×10×10 k-mesh, 18×18×18 k-mesh for the density of states, spin-polarised): 2.2 min on 16 vCPUs (Intel Xeon)."]}}